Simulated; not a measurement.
{"formula": "La2ZnPtO6", "space_group": "P2_1/c", "property": "point defect", "of": {"defect": "O vacancy", "site": ["O", "4e", 0.3462, 0.2106, 0.0475]}, "method": {"name": "HSE06 supercell at one k-point, with the atoms held where r²SCAN left them after a search in PBEsol, and corrected for its size", "program": "VASP 6.6.1, with our DFT code for the band gap and the permittivities, and pydefect 0.10.1 for the correction", "known_error": "Seven anion vacancies' levels were 0.5 eV from measured ones on average."}, "notes": ["In such a compound of Pt, HSE06's gap may be too wide as well as too narrow, and the levels' depths err with it.", "The remaining notes are on the crystal's structure and ground state.", "The gap of an oxide of Zn, Cd, In or tetravalent Sn in r²SCAN is often half the real one."], "caution": "Some of these results are doubtful; see the notes after them.", "values": {"host_band_gap_eV": 3.35, "stable_charges": [2, 1, 0], "further_charges_may_be_stable": true, "transition_levels": [{"charges": "+2/+1", "above_valence_band_eV": 0.39, "below_conduction_band_eV": 2.96}, {"charges": "+1/0", "above_valence_band_eV": 1.02, "below_conduction_band_eV": 2.32}]}, "structure": {"cell": {"a": 5.591, "b": 5.7, "c": 9.703, "beta": 125.19}, "sites": [["La", "4e", 0.2607, 0.0494, 0.7495], ["Zn", "2a", 0, 0, 0], ["Pt", "2d", 0.5, 0, 0.5], ["O", "4e", 0.1648, 0.0213, 0.2525], ["O", "4e", 0.2553, 0.7037, 0.0464], ["O", "4e", 0.3462, 0.2106, 0.0475]], "relaxed_in": "r²SCAN", "starting_structure": "a calculated one from the Open Quantum Materials Database"}, "ground_state": {"method": "r²SCAN", "program": "our DFT code", "energy_above_hull_meV_per_atom": 0, "magnetic_order": "none"}, "notes_on_the_results": {"notes": ["Charges from +2 to 0 were calculated, in a supercell of 80 atoms whose images lie 11.2 Å apart. There, at one mean-value k-point, away from Γ, VASP relaxed eight defect structures with PBEsol, and then, with r²SCAN, the best at each charge that the defect held. A relaxation stops, often at its first step in the second functional, once it is predicted to gain under 4 meV more in the first or 8 meV in the second, and that gain is counted. One that runs out of steps may have up to 50 meV left. The size correction (after Kumagai and Oba) uses a static permittivity of 20 to 21 by axis. Of three sites it is on the one that is lowest at a charge of +2, by 0.05 and 0.06 eV in PBEsol. Its other charges were started only there, and on another site its levels may differ.", "VASP then ran HSE06 on three of the defect's structures and on the perfect cell, with the atoms held. Those are the states that were stable in r²SCAN or might become so, and the hybrid hasn't tested any other charge. The valence-band top is the perfect cell's highest level, moved by r²SCAN's step from its k-point to the true top, and the gap of 3.3 eV is HSE06's by our DFT code. These values leave out spin–orbit coupling, which narrows the ground state's gap by 0.10 eV.", "As the Fermi level rises through the gap, the defect's charge goes from +2 to +1, then 0. (+2/+1) lies 0.39 eV above the valence-band top and 2.96 eV below the conduction-band bottom. (+1/0) lies 1.02 eV above the valence-band top and 2.32 eV below the conduction-band bottom. No negative state was found to be stable in the gap.", "Counting from the valence-band top, the study from r²SCAN's energies, in the same gap, has (+2/+1) at 0.58 eV; (+1/0) at 1.13 eV.", "At a charge of +2, its nearest Pt (at first 2.03 Å away) moves about 0.05 Å outwards, its nearest Zn (at first 2.09 Å away) moves about 0.15 Å outwards, and its nearest La (at first 2.43 Å away) moves about 0.1 Å outwards. At a charge of +1, with one unpaired electron and 83% of the atoms' spin on one Pt and one O, its nearest Pt (at first 2.03 Å away) moves about 0.1 Å inwards, its nearest Zn (at first 2.09 Å away) moves about 0.15 Å outwards, and its nearest La (at first 2.43 Å away) moves about 0.1 Å outwards. At a charge of 0, its nearest Pt (at first 2.03 Å away) moves about 0.3 Å inwards, its nearest Zn (at first 2.09 Å away) moves about 0.1 Å outwards, and its nearest La (at first 2.43 Å away) moves by under 0.05 Å on average.", "At a charge of +2, HSE06 leaves a force of 1.2 eV/Å, net of any in the perfect cell, on an atom, so that state might gain up to some tenths of an eV by relaxing.", "No run was made at a negative charge, since the search stops where PBEsol shows no level of the defect's own for more electrons, so such a state isn't ruled out."]}, "run_times": {"this_property": ["Our DFT code, r²SCAN single point (20 atoms, 36 k-points): 14 s on 4 vCPUs (AMD EPYC).", "Our DFT code, HSE06 single point (20 atoms, 32 k-points): 90 s on 16 vCPUs (AMD EPYC).", "Our DFT code, r²SCAN single point with band energies (20 atoms, 72 k-points, bands at 4 k-points): 20 s on 4 vCPUs (AMD EPYC).", "Our DFT code, r²SCAN DFPT Γ-point phonons, permittivity and Born charges with their ground state (20 atoms, 75 k-points, further k-points of its own for the field's response): 84 s on 16 vCPUs (AMD EPYC).", "pydefect, finite-size charge corrections, 10 runs: 2 to 3 s each on 4 vCPUs (AMD EPYC), summing to 27 s.", "Its runs, timed or not, include those on the perfect crystal, and the semilocal search for the defect's structures."]}}